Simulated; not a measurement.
{"formula": "Ba2V4Te3O18", "space_group": "C2/c", "property": "the band gap in LAK, TASK, mTASK or HLE17, semilocal stand-ins for a hybrid", "method": {"name": "a meta-GGA made for gaps, starting from the crystal as relaxed in r²SCAN", "program": "VASP 6.6.1", "settings": {"functional": "TASK"}, "run_in": "TASK", "in_general": "Each meta-GGA is self-consistent on the ground state's structure and magnetic order, without spin–orbit coupling. Against measured gaps, our mean signed errors for s–p semiconductors and for insulators over 4.5 eV were: TASK +0.1 and −0.5 eV, mTASK +0.4 and +0.5, LAK −0.2 and −2.4, HLE17 −0.3 and −1.7, and r²SCAN −0.6 and −2.5. All were low for oxides with empty d shells, and TASK averaged −0.7 in oxides and fluorides. VASP gives the levels, and our own scripts find the band edges. Any check in GPAW calls Libxc through a wrapper of our own for LAK and HLE17, and makes some of its PAW files afresh."}, "structure": {"cell": {"a": 19.897, "b": 5.672, "c": 14.824, "beta": 99.09}, "sites": [["Ba", "8f", 0.1648, 0.0761, 0.2937], ["V", "8f", 0.0169, 0.1014, 0.101], ["V", "8f", 0.2264, 0.0269, 0.0881], ["Te", "4e", 0, 0.635, 0.25], ["Te", "8f", 0.1102, 0.3965, 0.9681], ["O", "8f", 0.0264, 0.1814, 0.9822], ["O", "8f", 0.0442, 0.1438, 0.6848], ["O", "8f", 0.054, 0.2205, 0.3764], ["O", "8f", 0.0793, 0.278, 0.1483], ["O", "8f", 0.0909, 0.3157, 0.843], ["O", "8f", 0.167, 0.1209, 0.9872], ["O", "8f", 0.1962, 0.1863, 0.6443], ["O", "8f", 0.1942, 0.4258, 0.4359], ["O", "8f", 0.2371, 0.252, 0.1593]], "relaxed_in": "r²SCAN", "starting_structure": "a measured one from the Crystallography Open Database"}, "values": {"band_gap_in_TASK_in_eV": 3.49, "excess_of_the_least_direct_gap_over_the_band_gap_in_TASK_in_eV": 0.04}, "notes_on_the_results": {"notes": ["Band gap in TASK, by VASP, on the structure that r²SCAN gave: 3.49 eV, indirect, from the zone-boundary point k = (1, 0, 0) to Γ. The least direct gap is 3.53 eV, at the zone-boundary point k = (0.5, 0.5, 0). Here k is in the reciprocal axes of the conventional cell.", "Band gap in r²SCAN itself, by our DFT code in the ground state: 3.20 eV, indirect, from the zone-boundary point k = (0.5, 0.5, 0) to a point near k = (0, 0.14, 0)."]}, "run_times": {"this_calculation": ["VASP, TASK ground state and band-edge search (54 atoms, 15 k-points): 1.9 h on 16 vCPUs (AMD EPYC)."]}}